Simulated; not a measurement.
{"material": "amorphous SiO₂/largely crystalline HfO₂ with an oxide layer of 75% Mo and 25% V", "family": "dipole layers between amorphous silica and largely crystalline hafnia", "design": {"dopant": "V", "codopant": "Mo", "share": 75}, "added_cations_1e14_per_cm2": {"Mo": 5.44, "V": 1.81}, "method": "Learned potentials made this structure. NEP89 quenched the two films, and PET-MAD relaxed them, and then, with every mass set to 25 u, melted the middle of the stack at 5000 K, held it at 3200 K for 4.5 ps, cooled it to 1400 K in 9 ps and then to 100 K, and relaxed it. r²SCAN at 500 eV (PAW, Γ point, dipole correction) then relaxed it for up to 12 steps, towards 0.12 eV/Å. Atoms tagged 0 stayed where the potentials put them, and those tagged 2 moved as one body. The undoped stacks' and crystalline oxides' values were calculated beforehand in the DFT code, with the same PAW files. A threshold shift is the vacuum step of a blank, which is the same stack with a layer of HfO₂, less this stack's.", "check_against_measurements": "This method missed its check: for six elements, differences between mean shifts were 0.32 V off, where 0.25 was allowed and predicting no change gives 0.44. That supports a large change's direction, and not its size. The other quantities are unchecked. No measured shift was compared for Mo. No measured shift was compared for V.", "limits": "There is no silicon channel, gate metal or fixed charge, and the layer was put at the interface by hand. The potentials have no explicit long-range electrostatics. PET-MAD's energies favour large dipoles more than r²SCAN's do, so it probably exaggerates differences between layers. The slab's free faces can set its gap. The melt's height is fixed by an assumed volume for each oxide, which the added thickness mostly repeats.", "note": "This is one small glass. Its step scatters from glass to glass by 0.6 to 1.2 V, depending on the layer, so only the mean of many is a prediction. A state's shares are as the DFT code divides it among the atoms, and another division would give other shares.", "zero_of_the_shifts": "The blank only adds HfO₂ to HfO₂, which should shift nothing, yet its vacuum step lies 0.26 ± 0.05 V from that of the stack with no layer, for an unknown cause. So the zero of these shifts is unsure by about that much, and those from the blank were mostly more negative than the measured ones. This layer's mean shift is negative from the blank and positive from the stack with no layer, so the calculation doesn't show which way it moves a threshold.", "threshold_shift_of_all_cells_V": {"mean": -0.216, "standard_error": 0.086, "cells": 121, "mean_from_the_stack_with_no_layer": 0.033}, "r2SCAN": {"vacuum_step_hafnia_less_silica_eV": -1.823, "slab_gap_eV": 2.461, "highest_filled_state_shares": {"O": 0.95, "Si": 0.0, "Hf": 0.05, "Mo": 0.0, "V": 0.0}, "lowest_empty_state_shares": {"O": 0.35, "Si": 0.0, "Hf": 0.04, "Mo": 0.61, "V": 0.01}, "threshold_shift_V": 0.816, "largest_force_left_eV_per_angstrom": 0.092, "dopants": {"Mo": {"effective_coordination_number": 4.22, "oxygen_bond_angstrom": 1.815, "share_of_its_oxygens_on_Si": 0.07, "share_of_its_oxygens_on_Hf": 0.54}, "V": {"effective_coordination_number": 3.43, "oxygen_bond_angstrom": 1.69, "share_of_its_oxygens_on_Si": 0.0, "share_of_its_oxygens_on_Hf": 0.38}}, "Si_O_Si_bridges": 47, "oxygens_on_one_Si": 2, "O_O_bonds": 0}, "structure_from_the_learned_potentials": {"cell_angstrom": [10.5, 10.5, 31.0], "elements": "O Si O Si O O O O O O Si O Si O O O O Si O Si O O O Si O O Si O O O O Si Si Si O O Si O Si O O O O O O O Si Si Si O Si O Si Si O Si O O O O Si O Si Si O O O O O O Si O O Hf O O Hf Hf Hf Hf O Hf O O Hf O Hf Hf Hf Hf O Hf O O O Hf O O Hf Hf O O O O O O O O O O O Hf Hf O O O O O Hf O Hf Hf O Hf Hf O O O Hf O O O O O O O Hf O O O O O O O O O Mo O O Mo O O O O O O O O O O V Mo Mo O O O O O O Mo O O V Mo O", "tags": "0111001110100100101001000110011000001110001100011101000001111011111110112112122221121222211112211221122221221212112122212112111222211211111212111111111111111111111111111111111", "positions_angstrom": [[3.092, 1.121, 7.77], [0.385, 8.637, 11.559], [5.384, 5.884, 9.892], [5.835, 9.052, 10.947], [2.183, 6.984, 5.979], [3.866, 6.94, 8.02], [1.763, 2.192, 9.795], [10.229, 8.184, 10.131], [2.837, 0.753, 11.728], [9.058, 6.115, 8.688], [2.863, 9.872, 10.867], [5.565, 9.463, 7.612], [1.804, 0.98, 8.736], [0.212, 5.709, 10.648], [3.583, 2.873, 5.956], [0.832, 9.074, 6.617], [8.51, 3.848, 10.768], [8.568, 6.41, 7.178], [1.984, 10.092, 9.525], [7.041, 9.083, 8.173], [3.903, 4.361, 8.253], [10.498, 7.483, 12.627], [1.005, 6.893, 8.291], [4.42, 4.039, 6.739], [9.868, 6.897, 6.288], [5.541, 7.735, 11.8], [6.958, 1.16, 11.909], [9.535, 0.22, 5.609], [8.294, 2.97, 8.239], [0.573, 2.08, 12.15], [4.38, 9.554, 10.458], [8.001, 0.454, 6.142], [0.483, 0.132, 6.344], [3.167, 1.306, 6.165], [6.786, 10.088, 5.404], [8.024, 4.979, 6.555], [2.995, 5.001, 11.822], [6.926, 1.843, 10.415], [8.15, 4.558, 12.183], [7.524, 7.674, 7.42], [7.779, 2.079, 5.963], [0.487, 0.898, 7.791], [6.885, 8.804, 9.733], [9.539, 5.047, 12.875], [7.997, 10.326, 7.671], [5.934, 3.531, 6.946], [3.774, 6.914, 6.375], [8.291, 2.56, 9.814], [2.025, 2.125, 11.404], [2.031, 8.69, 11.601], [7.532, 3.424, 6.887], [4.482, 5.422, 12.328], [3.947, 5.738, 9.126], [5.308, 9.598, 6.015], [4.627, 8.132, 5.663], [0.841, 7.464, 6.767], [4.285, 0.281, 5.597], [9.474, 1.482, 10.15], [6.586, 10.112, 11.86], [10.306, 10.086, 11.9], [9.846, 1.112, 11.703], [4.343, 5.45, 5.911], [10.369, 6.713, 9.442], [5.658, 6.168, 11.477], [6.52, 4.787, 15.272], [1.752, 5.513, 12.727], [2.906, 3.39, 11.819], [2.858, 5.635, 10.312], [8.464, 1.304, 12.529], [1.712, 0.873, 5.532], [0.251, 5.919, 12.266], [0.39, 1.432, 15.442], [3.729, 3.077, 23.589], [6.672, 4.895, 20.258], [2.603, 2.902, 19.956], [8.93, 8.324, 25.544], [1.33, 8.381, 20.38], [10.227, 3.072, 25.172], [2.315, 8.325, 24.071], [4.979, 3.073, 25.173], [6.45, 10.073, 23.781], [4.741, 0.141, 16.874], [2.597, 8.282, 21.98], [8.979, 6.572, 23.586], [9.255, 10.035, 21.501], [8.93, 1.326, 25.543], [10.226, 6.572, 25.171], [10.228, 10.072, 25.173], [7.564, 1.323, 24.068], [1.278, 4.677, 20.173], [2.623, 10.071, 20.082], [3.969, 3.116, 21.461], [5.052, 3.527, 19.609], [8.979, 10.072, 23.586], [3.681, 8.326, 25.547], [6.718, 1.175, 20.128], [7.816, 8.354, 21.859], [3.68, 4.829, 25.548], [2.314, 4.826, 24.072], [4.069, 6.639, 21.477], [3.026, 7.244, 19.735], [0.871, 4.823, 25.594], [3.68, 1.326, 25.546], [8.93, 4.824, 25.544], [1.202, 6.575, 23.783], [3.034, 0.378, 15.837], [8.98, 3.073, 23.585], [6.123, 8.322, 25.592], [10.362, 4.756, 21.707], [6.452, 3.072, 23.783], [7.044, 5.013, 18.103], [4.978, 10.072, 25.173], [1.28, 1.222, 20.207], [7.923, 10.055, 20.01], [6.122, 1.322, 25.594], [3.891, 1.612, 18.038], [1.201, 3.073, 23.784], [1.201, 10.075, 23.784], [7.565, 4.823, 24.068], [7.84, 1.276, 21.914], [2.314, 1.324, 24.072], [9.35, 6.528, 21.504], [10.385, 8.281, 21.829], [7.564, 8.323, 24.069], [4.015, 10.106, 21.481], [5.515, 6.67, 19.968], [5.153, 8.322, 21.755], [3.729, 10.074, 23.588], [4.978, 6.572, 25.172], [6.45, 6.572, 23.781], [3.73, 6.576, 23.588], [7.865, 4.795, 21.935], [2.613, 1.347, 21.947], [0.872, 8.323, 25.596], [7.506, 7.114, 16.241], [2.293, 3.172, 16.72], [9.198, 3.032, 21.446], [7.664, 3.037, 20.05], [2.591, 4.905, 21.746], [0.872, 1.322, 25.596], [5.133, 1.441, 21.405], [6.122, 4.822, 25.594], [7.959, 6.58, 20.094], [10.357, 1.303, 21.683], [4.512, 3.502, 14.363], [4.745, 6.561, 16.908], [3.754, 3.463, 18.151], [7.323, 3.646, 13.2], [5.82, 1.711, 12.925], [6.364, 5.776, 16.681], [2.035, 7.44, 17.25], [0.134, 9.957, 19.97], [6.517, 0.996, 17.976], [7.171, 5.795, 11.842], [7.659, 8.536, 13.93], [4.044, 8.976, 17.811], [6.816, 8.337, 18.506], [0.108, 3.061, 19.887], [5.76, 1.484, 15.602], [7.939, 2.628, 15.605], [7.37, 8.768, 15.454], [7.943, 1.311, 16.762], [6.623, 8.308, 20.184], [5.483, 9.917, 20.017], [1.182, 0.982, 18.099], [8.376, 10.17, 16.039], [5.154, 4.847, 21.708], [4.922, 4.028, 17.046], [0.425, 6.546, 19.982], [6.043, 2.848, 14.39], [9.119, 1.717, 17.881], [5.776, 9.308, 15.676], [3.446, 7.39, 17.96], [1.714, 1.476, 16.493], [2.758, 4.965, 18.572]]}, "structure_after_r2SCAN": {"cell_angstrom": [10.5, 10.5, 31.0], "elements": "O Si O Si O O O O O O Si O Si O O O O Si O Si O O O Si O O Si O O O O Si Si Si O O Si O Si O O O O O O O Si Si Si O Si O Si Si O Si O O O O Si O Si Si O O O O O O Si O O Hf O O Hf Hf Hf Hf O Hf O O Hf O Hf Hf Hf Hf O Hf O O O Hf O O Hf Hf O O O O O O O O O O O Hf Hf O O O O O Hf O Hf Hf O Hf Hf O O O Hf O O O O O O O Hf O O O O O O O O O Mo O O Mo O O O O O O O O O O V Mo Mo O O O O O O Mo O O V Mo O", "tags": "0111001110100100101001000110011000001110001100011101000001111011111110112112122221121222211112211221122221221212112122212112111222211211111212111111111111111111111111111111111", "positions_angstrom": [[3.092, 1.121, 7.77], [0.372, 8.646, 11.546], [5.392, 5.903, 9.883], [5.832, 9.078, 10.956], [2.183, 6.984, 5.979], [3.866, 6.94, 8.02], [1.762, 2.194, 9.796], [10.212, 8.187, 10.123], [2.846, 0.751, 11.712], [9.058, 6.115, 8.688], [2.857, 9.863, 10.858], [5.565, 9.463, 7.612], [1.804, 0.98, 8.736], [0.233, 5.723, 10.648], [3.583, 2.873, 5.956], [0.832, 9.074, 6.617], [8.538, 3.829, 10.816], [8.568, 6.41, 7.178], [1.977, 10.092, 9.521], [7.041, 9.083, 8.173], [3.903, 4.361, 8.253], [10.496, 7.5, 12.624], [1.005, 6.893, 8.291], [4.42, 4.039, 6.739], [9.868, 6.897, 6.288], [5.614, 7.742, 11.804], [6.935, 1.21, 11.963], [9.535, 0.22, 5.609], [8.294, 2.97, 8.239], [0.571, 2.07, 12.142], [4.36, 9.499, 10.447], [8.001, 0.454, 6.142], [0.483, 0.132, 6.344], [3.167, 1.306, 6.165], [6.786, 10.088, 5.404], [8.024, 4.979, 6.555], [3.023, 5.001, 11.823], [6.905, 1.892, 10.464], [8.213, 4.583, 12.216], [7.524, 7.674, 7.42], [7.779, 2.079, 5.963], [0.487, 0.898, 7.791], [6.903, 8.879, 9.751], [9.606, 5.064, 12.885], [7.997, 10.326, 7.671], [5.934, 3.531, 6.946], [3.774, 6.914, 6.375], [8.279, 2.571, 9.826], [2.026, 2.123, 11.402], [2.014, 8.691, 11.59], [7.532, 3.424, 6.887], [4.517, 5.42, 12.311], [3.947, 5.738, 9.126], [5.308, 9.598, 6.015], [4.627, 8.132, 5.663], [0.841, 7.464, 6.767], [4.285, 0.281, 5.597], [9.447, 1.475, 10.147], [6.454, 10.193, 11.906], [10.287, 10.089, 11.891], [9.833, 1.113, 11.695], [4.343, 5.45, 5.911], [10.369, 6.717, 9.438], [5.691, 6.176, 11.463], [6.617, 4.967, 15.46], [1.797, 5.552, 12.73], [2.904, 3.389, 11.838], [2.868, 5.627, 10.315], [8.46, 1.308, 12.54], [1.712, 0.873, 5.532], [0.296, 5.948, 12.264], [0.479, 1.754, 15.73], [3.856, 3.295, 23.835], [6.802, 5.116, 20.482], [2.715, 3.129, 20.201], [9.056, 8.542, 25.789], [1.444, 8.599, 20.625], [10.353, 3.29, 25.417], [2.442, 8.543, 24.316], [5.105, 3.291, 25.419], [6.576, 10.291, 24.027], [4.805, 0.375, 17.077], [2.716, 8.495, 22.224], [9.105, 6.79, 23.831], [9.374, 10.263, 21.74], [9.056, 1.544, 25.789], [10.353, 6.79, 25.417], [10.354, 10.29, 25.418], [7.69, 1.541, 24.314], [1.386, 4.887, 20.424], [2.744, 10.297, 20.331], [4.091, 3.343, 21.703], [5.164, 3.757, 19.832], [9.105, 10.29, 23.832], [3.807, 8.544, 25.792], [6.837, 1.396, 20.356], [7.928, 8.57, 22.087], [3.806, 5.048, 25.793], [2.44, 5.044, 24.318], [4.179, 6.846, 21.718], [3.164, 7.496, 19.976], [0.997, 5.041, 25.839], [3.806, 1.544, 25.792], [9.056, 5.042, 25.79], [1.328, 6.793, 24.028], [3.108, 0.67, 16.048], [9.107, 3.291, 23.831], [6.25, 8.54, 25.837], [10.495, 4.966, 21.966], [6.578, 3.29, 24.028], [7.129, 5.252, 18.314], [5.104, 10.29, 25.418], [1.396, 1.444, 20.452], [8.041, 10.28, 20.251], [6.249, 1.541, 25.84], [3.966, 1.856, 18.258], [1.327, 3.291, 24.03], [1.328, 10.293, 24.029], [7.691, 5.041, 24.314], [7.959, 1.497, 22.154], [2.44, 1.542, 24.318], [9.476, 6.737, 21.744], [10.498, 8.504, 22.072], [7.69, 8.542, 24.314], [4.127, 10.345, 21.725], [5.641, 6.884, 20.231], [5.274, 8.543, 21.975], [3.856, 10.292, 23.834], [5.104, 6.79, 25.417], [6.577, 6.79, 24.027], [3.856, 6.794, 23.833], [7.993, 5.015, 22.173], [2.741, 1.568, 22.191], [0.998, 8.541, 25.841], [7.537, 7.346, 16.45], [2.362, 3.463, 17.018], [9.311, 3.251, 21.69], [7.784, 3.257, 20.286], [2.714, 5.131, 21.988], [0.998, 1.54, 25.841], [5.253, 1.68, 21.634], [6.249, 5.04, 25.839], [8.09, 6.785, 20.333], [10.479, 1.527, 21.933], [4.665, 3.686, 14.476], [4.828, 6.776, 17.153], [3.864, 3.707, 18.392], [7.461, 3.75, 13.361], [5.91, 1.84, 13.061], [6.436, 5.96, 16.868], [2.119, 7.678, 17.518], [0.254, 10.179, 20.222], [6.579, 1.226, 18.201], [7.195, 5.772, 11.831], [7.641, 8.755, 14.105], [4.128, 9.225, 18.042], [6.905, 8.558, 18.78], [0.21, 3.283, 20.13], [5.868, 1.656, 15.78], [8.024, 2.832, 15.831], [7.395, 8.982, 15.64], [8.007, 1.507, 16.978], [6.715, 8.528, 20.452], [5.604, 10.15, 20.277], [1.274, 1.217, 18.358], [8.415, 10.371, 16.226], [5.281, 5.058, 21.947], [5.014, 4.256, 17.255], [0.545, 6.76, 20.244], [6.174, 2.984, 14.519], [9.188, 1.873, 18.107], [5.805, 9.514, 15.882], [3.546, 7.627, 18.193], [1.81, 1.758, 16.767], [2.899, 5.213, 18.858]]}, "run_times": ["melt and quench of 2 cells with the learned potential PET-MAD, 64 runs (175 atoms): 3,344 to 6,126 s each on 4 vCPUs (AMD EPYC, Intel Xeon).", "r²SCAN relaxation, 128 runs (175 atoms): 108 to 1,922 s each on 16 vCPUs (AMD EPYC, Intel Xeon).", "HSE06 single point, 3 runs (175 atoms): 608 to 1,364 s each on 16 vCPUs (AMD EPYC, Intel Xeon)."]}